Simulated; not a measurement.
{"formula": "KGaH2", "space_group": "Cmcm", "property": "Seebeck coefficient against doping and temperature", "of": {"carriers": "holes"}, "method": {"name": "Boltzmann equation at a constant relaxation time, on HSE06's bands with spin–orbit coupling, as our own script fitted them to its levels and r²SCAN's", "program": "The DFT code and BoltzTraP2 26.3.1", "known_error": "In our only tests with gaps over 1 eV in r²SCAN, on three oxides and TiCoSb, whose gaps reach 2.2 eV, it fell short of all 14 measured coefficients, typically by a third."}, "notes": ["BoltzTraP2 interpolated the bands from 615 k-points that symmetry leaves distinct, and misses further points near the edges by about 1 meV.", "Each mass is that of one parabolic band with as many holes and the same conductivity or Seebeck coefficient.", "While one sign of carrier conducts, the coefficient depends on how the relaxation time changes with energy, and not on its length. The second set of values has scattering in proportion to the density of states, which in doped crystals missed measurements by more, nearly always falling short, and sometimes had the wrong sign.", "The highest power factor is sought among the dopings of 10¹⁷ to 10²¹ per cm³ that give the coefficient the carriers' own sign, and leave the Fermi level within 0.5 eV of the gap.", "Doping only moves the Fermi level in the static crystal's bands, which is crude at 10²¹ per cm³. Phonon drag and polarons are left out, and whether the crystal can be so doped or so heated isn't calculated.", "The remaining notes are on the crystal's structure and ground state.", "The gap in r²SCAN is typically 20 to 30% too narrow, by our tests."], "caution": "Some of these results are doubtful; see the notes after them.", "structure": {"cell": {"a": 5.39, "b": 11.803, "c": 4.522}, "sites": [["K", "4c", 0, 0.1478, 0.25], ["Ga", "4c", 0, 0.4511, 0.25], ["H", "8g", 0.2291, 0.3599, 0.25]], "relaxed_in": "r²SCAN", "starting_structure": "a calculated one from the Materials Cloud three-dimensional crystals database, as copied in the data set Massive Atomic Diversity"}, "values": {"net_doping_per_cm3": [1e+18, 1e+19, 1e+20, 1e+21], "seebeck_coefficient_microvolt_per_K": {"300 K": [640, 442, 243, 39], "600 K": [680, 481, 281, 69], "900 K": [699, 500, 300, 88]}, "seebeck_coefficient_with_scattering_by_density_of_states_microvolt_per_K": {"300 K": [655, 457, 264, 65], "600 K": [712, 514, 315, 98], "900 K": [731, 533, 333, 116]}, "seebeck_coefficient_by_axis_microvolt_per_K": {"a": {"300 K": [560, 361, 155, -80], "600 K": [591, 392, 189, 8], "900 K": [624, 426, 227, 84]}, "b": {"300 K": [623, 425, 231, 68], "600 K": [699, 501, 304, 113], "900 K": [738, 540, 342, 143]}, "c": {"300 K": [641, 442, 243, 39], "600 K": [680, 482, 282, 69], "900 K": [699, 500, 300, 88]}}, "conductivity_over_relaxation_time_1e18_per_ohm_m_s": {"300 K": [0.093, 0.93, 9.2, 82], "600 K": [0.087, 0.87, 8.6, 79], "900 K": [0.083, 0.83, 8.2, 76]}, "conductivity_over_relaxation_time_by_axis_1e18_per_ohm_m_s": {"a": {"300 K": [0.0007, 0.0069, 0.059, 0.054], "600 K": [0.00033, 0.0032, 0.029, 0.072], "900 K": [0.00021, 0.0021, 0.019, 0.084]}, "b": {"300 K": [0.00012, 0.0012, 0.011, 0.11], "600 K": [0.00011, 0.0011, 0.011, 0.13], "900 K": [0.00012, 0.0012, 0.012, 0.15]}, "c": {"300 K": [0.28, 2.8, 27, 250], "600 K": [0.26, 2.6, 26, 240], "900 K": [0.25, 2.5, 25, 230]}}, "fermi_level_below_the_valence_band_top_eV": {"300 K": [-0.14, -0.08, -0.01, 0.12], "600 K": [-0.31, -0.19, -0.07, 0.13], "900 K": [-0.5, -0.32, -0.13, 0.13]}, "conductivity_mass_in_electron_masses": {"300 K": [0.3, 0.3, 0.31, 0.34], "600 K": [0.32, 0.32, 0.33, 0.36], "900 K": [0.34, 0.34, 0.34, 0.37]}, "seebeck_mass_in_electron_masses": {"300 K": [3.1, 3.1, 3.0, 1.3], "600 K": [2.1, 2.1, 2.0, 1.2], "900 K": [1.6, 1.6, 1.6, 1.0]}, "highest_power_factor_over_relaxation_time_1e10_W_per_m_K2_s": {"300 K": 61, "600 K": 86, "900 K": 100}, "doping_at_that_power_factor_per_cm3": {"300 K": 2e+20, "600 K": 3e+20, "900 K": 3e+20}, "seebeck_coefficient_at_that_power_factor_microvolt_per_K": {"300 K": 180, "600 K": 186, "900 K": 191}, "gap_of_these_bands_eV": 1.8}, "ground_state": {"method": "r²SCAN", "program": "dft", "energy_above_hull_meV_per_atom": 0, "magnetic_order": "none"}, "notes_on_the_results": {"notes": ["The bands are r²SCAN's, corrected by a fit to HSE06's own levels at 64 k-points. Near the edges the fit misses a point that is left out of it by about 2 meV, on average.", "The bands have a gap of 1.80 eV, against a gap of 1.46 eV in r²SCAN with spin–orbit coupling.", "Within 0.3 eV of their top, the valence bands have maxima at Γ (one valley).", "The values without an axis are for grains of all orientations side by side. It can conduct under 5% as well along a and along b as it does at best, so the coefficient there is of little use."]}, "run_times": {"this_property": ["r²SCAN+SOC single point with band energies, 5 runs (8 atoms, 75 k-points): from 5 s (bands at 58 k-points) to 22 s (bands at 250 k-points) on 16 vCPUs, summing to 65 s.", "Gaussian-process model of a hybrid's correction to the bands, 3 runs: 2 s each on 4 vCPUs (AMD EPYC), summing to 6 s.", "HSE06+SOC single point with band energies, 2 runs (8 atoms, 48 k-points, light settings): 27 s (bands at 20 k-points) and 31 s (bands at 28 k-points) on 16 vCPUs (AMD EPYC).", "BoltzTraP2, band interpolation and Boltzmann transport (8 atoms, 4 bands, 615 irreducible k-points): 27 s on 4 vCPUs (AMD EPYC).", "BoltzTraP2, band interpolation and search for valleys (8 atoms, 4 bands, 615 irreducible k-points): 26 s on 4 vCPUs (AMD EPYC).", "Together these used 37 vCPU-minutes."]}}